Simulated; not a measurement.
{"formula": "NbFe6Ge6", "space_group": "P6/mmm", "property": "optical response and colour of a metal", "method": {"name": "r²SCAN", "program": "dft", "known_error": "In our tests on 21 metals, its reflectance near 633 nm missed the measured one by 4 percentage points in the median, but by 19 to 28 in copper, TiN and AuAl₂, and in an earlier test by 38 in VN."}, "notes": ["The spectrum is that of independent particles, without local fields or spin–orbit coupling. The free electrons' damping isn't calculated, but taken as 0.1 eV. The transitions between bands are smeared by 0.1 eV, and their lifetimes, which would smooth peaks and dips, are left out.", "A reflectance is a flat surface's at normal incidence, and the colour is that of its mirror reflection in daylight. They and ε are means over polarisations. The film is free-standing and has that mean ε, and the sunlight is AM1.5G. The sphere is far smaller than the wavelength, and a value for a range is a mean over photon energy.", "These are the figures of the magnetic order that is given, and can change much with that order. The plasma energy and colour can be far off if the moments are false.", "The lowest plasmon is taken as the first energy at which ε₁ rises through zero with an ε₂ under 2, or under 5 if that zero is sharp. The strongest peak of energy loss can lie far higher. Over 8 eV ε₁ often grazes zero, so the plasmon can be many eV wide, and another zero could have counted. Its energy hasn't been tested against measurement.", "The remaining notes are on the crystal's structure and ground state.", "r²SCAN puts the magnetic metals Cr, Fe and Co too low in energy beside many of their compounds, so one that has been made can seem unstable, most of all where that element is among its competing phases.", "r²SCAN can give a metal moments that are too large, or that the real one lacks, and can choose the wrong order."], "values": {"unscreened_plasma_energy_of_free_electrons_eV": 2.33, "least_unscreened_plasma_energy_over_polarisations_eV": 2.05, "polarisation_of_plasmon_and_onset": "along c", "lowest_plasmon_eV": 19.53, "interband_onset_eV": null, "reflectance_percent": {"450 nm": 53, "550 nm": 52, "633 nm": 54, "650 nm": 54}, "permittivity_at_633_nm": {"ε1": 9.8, "ε2": 29}, "interband_ε2": {"0.5 eV": 29, "0.75 eV": 44, "1 eV": 39, "1.25 eV": 32, "1.5 eV": 23, "2 eV": 28, "3 eV": 18, "5 eV": 13}, "colour_CIELAB": {"L*": 78, "a*": 2, "b*": 0, "C*": 2}, "sunlight_absorbed_by_an_opaque_piece_percent": 46, "daylight_through_a_10_nm_film_percent": 19, "width_of_hyperbolic_range_eV": 0.0, "absorption_of_a_small_sphere_in_water_um2_per_um3": {"400 to 700 nm": 10, "700 to 1350 nm": 4.1}, "mean_interband_ε2_from_800_to_2500_nm": 34}, "structure": {"cell": {"a": 5.017, "c": 8.115}, "sites": [["Nb", "1a", 0, 0, 0], ["Fe", "6i", 0.5, 0, 0.2497], ["Ge", "2c", "1/3", "2/3", 0], ["Ge", "2d", "1/3", "2/3", 0.5], ["Ge", "2e", 0, 0, 0.333]], "relaxed_in": "r²SCAN", "starting_structure": "a calculated one from the Materials Project"}, "ground_state": {"method": "r²SCAN", "program": "dft", "energy_above_hull_meV_per_atom": 11, "magnetic_order": "antiferromagnetic"}, "notes_on_the_results": {"notes": ["The free electrons' plasma energy is 2.33 eV (2.1 across c and 2.8 along c). The plasmon is given for light polarised along c, where the crystal conducts best. That polarisation's ε₁ first rises through zero at 0.38 eV, but with an ε₂ of 38 that is too damped to count as a plasmon. The lowest zero that is sharp, or has little loss, is the plasmon at 19.53 eV.", "Up to 8 eV, the mean ε₂ of the transitions between bands has local peaks of 43 at 0.8 eV and 29 at 2.0 eV. For light polarised along c, the ε₂ of the transitions between bands is already over 1 at 0.3 eV, the lowest energy that is looked at, so no onset is given. A clear window, in which it stays under 1 just above the plasmon, is looked for only where the plasmon lies under 5 eV.", "At 633 nm, by axis, ε is 9.4 + 22i across c and 11 + 43i along c. Depending on the polarisation, it reflects 50% across c and 62% along c, a contrast of 12 points.", "The absorption of a small sphere of it in water has no strong, clear peak between 0.5 and 5 eV, but rises to 39 μm² per μm³ by 5 eV. The sphere's plasmon needs ε₁ near −3.5 and a small ε₂.", "From 2.88 eV to 3.53 eV, ε₁ is negative for one polarisation and positive for another, and that is the widest of several such stretches. But to count as hyperbolic it has to be larger in size than ε₂ in both, and no such range is 0.05 eV wide. Within that stretch it comes nearest at 3.16 eV, where ε is 4.5 + 15i across c and −2.6 + 18i along c."]}, "run_times": {"this_property": ["r²SCAN single point with independent-particle optics (13 atoms, 600 k-points, 91 empty bands, spin-polarised): 44 min on 16 vCPUs (AMD EPYC)."]}}